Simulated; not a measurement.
{"formula": "Ti2MnIr2CuAl2", "space_group": "P-4m2", "property": "magnetic ground state among collinear orders", "method": {"name": "r²SCAN", "program": "dft", "known_error": "On metals of V to Ni other than oxides and halides in our tests, it told rightly whether a magnet has a net moment or is an antiferromagnet in 82 of 96, made strong magnets' net moments 14% too large on average, and gave moments to 13 of 22 that have no magnetic order. Its competing phases and elements may have used any of our builds. Put on one zero, their energies agreed within 0.13 meV per atom in nine of ten, but about one magnetic run in fifty ended in another state."}, "notes": ["The values leave out spin–orbit coupling."], "caution": "Some of these results are doubtful; see the notes after them.", "values": {"magnetic_order": "none", "kind_of_order_is_decided_in_this_method": true, "net_moment_μB_per_formula_unit": 0.0, "list_of_orders": [{"order": "no moments", "energy_meV_per_magnetic_atom": 0}, {"order": "parallel spins (2.7 μB on Mn)", "energy_meV_per_magnetic_atom": 314}]}, "structure": {"cell": {"a": 4.23, "c": 6.072}, "sites": [["Ti", "2g", 0, 0.5, 0.2397], ["Mn", "1a", 0, 0, 0], ["Ir", "1b", 0.5, 0.5, 0], ["Ir", "1d", 0, 0, 0.5], ["Cu", "1c", 0.5, 0.5, 0.5], ["Al", "2g", 0, 0.5, 0.7526]], "relaxed_in": "r²SCAN", "starting_structure": "a calculated one from the Open Quantum Materials Database"}, "ground_state": {"method": "r²SCAN", "program": "dft", "energy_above_hull_meV_per_atom": 0}, "notes_on_the_results": {"notes": ["By their coarse meshes of k-points, the list's energies can be several meV off.", "This is the lowest state found from six collinear starts. The list's distances and energies, per Mn, are from rougher runs with fewer k-points, on the structure relaxed from parallel spins. With the two compared states relaxed and with the full k-points, this state lies 130 meV per Mn below parallel spins. Of the final runs with clear moments, the lowest is antiferromagnetic, with moments of up to 3.3 μB, and lies 89 meV per Mn above the ground state."]}}